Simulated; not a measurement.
{"formula": "SrAg2Ge2", "space_group": "I4/mmm", "property": "Seebeck coefficient against doping and temperature", "of": {"carriers": "holes"}, "method": {"name": "Boltzmann equation at a constant relaxation time, on r²SCAN's bands with spin–orbit coupling", "program": "The DFT code and BoltzTraP2 26.3.1", "known_error": "In our tests on six undoped semimetals at 300 K, it had the wrong sign in four, and missed the measured coefficients by 9 to 177 μV/K. In later tests with the DFT code on ScAs and WSi₂, whose bands overlap by over 1 eV, it had the right signs, and missed their small coefficients by up to 7 μV/K. Our only test on a doped crystal whose bands overlap by over 0.1 eV in r²SCAN was Cu₃SbSe₄, which is really a semiconductor, and there it missed measured coefficients by up to 340 μV/K."}, "notes": ["Each mass is that of one parabolic band with as many holes and the same conductivity or Seebeck coefficient. Those are of the holes alone, and count the undoped crystal's own among them.", "The values without an axis are for grains of all orientations side by side.", "While one sign of carrier conducts, the coefficient depends on how the relaxation time changes with energy, and not on its length. The second set of values has scattering in proportion to the density of states, which in doped crystals missed measurements by more, nearly always falling short, and sometimes had the wrong sign. Among undoped semimetals it had the measured sign in CoSi, NbP, NbAs, TaAs and ScAs, but on r²SCAN's bands not in Fe₂VAl.", "Doping only moves the Fermi level in the static crystal's bands, which is crude at 10²¹ per cm³. Phonon drag and polarons are left out, and whether the crystal can be so doped or so heated isn't calculated."], "caution": "Some of these results are doubtful; see the notes after them.", "structure": {"cell": {"a": 4.469, "c": 10.766}, "sites": [["Sr", "2a", 0, 0, 0], ["Ag", "4d", 0, 0.5, 0.25], ["Ge", "4e", 0, 0, 0.3861]], "relaxed_in": "r²SCAN", "starting_structure": "a measured one from the Crystallography Open Database"}, "values": {"net_doping_per_cm3": [1e+18, 1e+19, 1e+20, 1e+21], "seebeck_coefficient_microvolt_per_K": {"300 K": [2, 2, 2, 2], "600 K": [3, 3, 3, 4], "900 K": [5, 5, 5, 5]}, "seebeck_coefficient_with_scattering_by_density_of_states_microvolt_per_K": {"300 K": [-1, -1, -1, 0], "600 K": [-3, -2, -2, -2], "900 K": [-3, -3, -3, -3]}, "seebeck_coefficient_by_axis_microvolt_per_K": {"a": {"300 K": [-2, -2, -2, -1], "600 K": [-3, -3, -3, -3], "900 K": [-3, -3, -4, -4]}, "c": {"300 K": [6, 6, 6, 6], "600 K": [11, 11, 11, 11], "900 K": [15, 15, 15, 15]}}, "conductivity_over_relaxation_time_1e18_per_ohm_m_s": {"300 K": [580, 580, 580, 590], "600 K": [580, 580, 580, 590], "900 K": [580, 580, 580, 590]}, "conductivity_over_relaxation_time_by_axis_1e18_per_ohm_m_s": {"a": {"300 K": [480, 480, 480, 470], "600 K": [480, 480, 480, 470], "900 K": [480, 480, 480, 470]}, "c": {"300 K": [790, 790, 790, 830], "600 K": [790, 790, 790, 830], "900 K": [790, 790, 800, 830]}}, "undoped_seebeck_coefficient_microvolt_per_K": {"300 K": 2, "600 K": 3, "900 K": 5}, "undoped_seebeck_coefficient_with_scattering_by_density_of_states_microvolt_per_K": {"300 K": -1, "600 K": -3, "900 K": -3}, "undoped_seebeck_coefficient_by_axis_microvolt_per_K": {"a": {"300 K": -2, "600 K": -3, "900 K": -3}, "c": {"300 K": 6, "600 K": 11, "900 K": 15}}, "undoped_conductivity_over_relaxation_time_1e18_per_ohm_m_s": {"300 K": 580, "600 K": 580, "900 K": 580}, "undoped_conductivity_over_relaxation_time_by_axis_1e18_per_ohm_m_s": {"a": {"300 K": 480, "600 K": 480, "900 K": 480}, "c": {"300 K": 790, "600 K": 790, "900 K": 790}}, "undoped_carriers_of_each_sign_per_cm3": {"300 K": 6.2e+21, "600 K": 6.2e+21, "900 K": 6.2e+21}, "fermi_level_below_the_valence_band_top_eV": {"300 K": [1.58, 1.58, 1.58, 1.65], "600 K": [1.57, 1.57, 1.58, 1.65], "900 K": [1.57, 1.57, 1.58, 1.64]}, "conductivity_mass_in_electron_masses": {"300 K": [0.51, 0.51, 0.51, 0.52], "600 K": [0.51, 0.51, 0.51, 0.52], "900 K": [0.51, 0.51, 0.51, 0.52]}, "seebeck_mass_in_electron_masses": {"300 K": [0.82, 0.82, 0.82, 0.86], "600 K": [0.78, 0.78, 0.79, 0.82], "900 K": [0.76, 0.76, 0.76, 0.77]}, "highest_power_factor_over_relaxation_time_1e10_W_per_m_K2_s": {"300 K": 0.23, "600 K": 0.79, "900 K": 1.5}, "doping_at_that_power_factor_per_cm3": {"300 K": 1e+21, "600 K": 1e+21, "900 K": 1e+21}, "seebeck_coefficient_at_that_power_factor_microvolt_per_K": {"300 K": 2, "600 K": 4, "900 K": 5}, "overlap_of_these_bands_eV": 3.02}, "ground_state": {"method": "r²SCAN", "program": "dft", "energy_above_hull_meV_per_atom": 0, "magnetic_order": "none"}, "notes_on_the_results": {"notes": ["The undoped crystal's own electrons and holes change the coefficient by 10 μV/K or more up to 10²⁰ per cm³ at 300 K, up to 10²¹ at 600 K and up to 10²¹ at 900 K, and the second set's often at heavier doping and lower temperature too. Those values hang on the overlap, and on giving electrons and holes the same relaxation time. r²SCAN can close a real gap.", "The bands have an overlap of 3.02 eV, against an overlap of 2.95 eV without spin–orbit coupling. A narrow gap or an overlap can change much with the method, and these results with it.", "Within 0.3 eV of their top, the valence bands have maxima at a point near k = (0.1, 0.09, 0.8) (8 valleys). Here k is in the reciprocal axes of the conventional cell. Valleys with a barrier of under 15 meV between them count as one.", "BoltzTraP2 interpolated the bands from 805 k-points that symmetry leaves distinct, and misses further points in and around the overlap by about 12 meV.", "If the real crystal has a gap, even HSE06 may leave it too narrow or closed, since the structure was relaxed without one, which can move the bonds that set it.", "The undoped values hang on the overlap, and the coefficient above all on the assumption that electrons and holes have the same relaxation time. At 300, 600 and 900 K the two sets disagree even in its sign, so the bands alone don't settle it.", "The highest power factor is sought among the dopings of 10¹⁷ to 10²¹ per cm³ that give the coefficient the carriers' own sign, and leave the Fermi level within 0.5 eV of the overlap. At 300, 600 and 900 K it is still rising at one of those limits. At 300, 600 and 900 K its coefficient is under 100 μV/K in size, so the carriers' own conduction of heat would leave a poor thermoelectric."]}, "run_times": {"this_property": ["r²SCAN+SOC single point with band energies, 4 runs (5 atoms, 512 k-points): from 10 s (bands at 48 k-points) to 27 s (bands at 262 k-points) on 16 vCPUs (AMD EPYC), summing to 81 s.", "BoltzTraP2, band interpolation and Boltzmann transport (5 atoms, 8 bands, 805 irreducible k-points): 32 s on 4 vCPUs (AMD EPYC).", "BoltzTraP2, band interpolation and search for valleys (5 atoms, 8 bands, 805 irreducible k-points): 26 s on 4 vCPUs (AMD EPYC).", "Together these used 25 vCPU-minutes."]}}